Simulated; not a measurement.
{"formula": "Ti2NbC2", "space_group": "C2/c", "property": "orbital make-up of the electronic states", "method": {"name": "r²SCAN, with Löwdin's projections of the states", "program": "our DFT code", "known_error": "In our tests on 61 crystals, our DFT code and VASP agreed within 0.05 eV on a centre and 1 point on a share nine times in ten, but another choice of orbitals often changes a share by 10 to 60% of itself, and typically moves a centre by 0.1 eV, or by 0.3 for an early metal's d and 0.7 for a metal's p."}, "notes": ["Our DFT code projects the states on free atoms' orbitals, made orthogonal by Löwdin's method, and our own script averages over energy, so counts and shares are approximate.", "A shell's centre is the mean energy of the middle 80% of its filled states, over all its element's atoms, and its marks are the means around their 10% and 90% points. Its count includes its share of the bonds, so a formally empty shell has one too.", "Energies are from the Fermi level, and states are counted down to −17 eV. A shell may have gaps between its marks, so its centre is a mean and needn't be a level. Weight in a distant band can pull a mark far out, and the centre too.", "Densities of states are of both spins, and are converged to about 5%, except beside narrow peaks and in dips. Those at the Fermi level are averaged over about 0.1 eV, so beside a steep edge they take in its tail.", "The rest of the states lies in shells that aren't named, such as most elements' outer s, or in no orbital, as between the atoms. Most metals' empty p shells aren't projected on, so their neighbours' counts and shares take in part of that weight."], "structure": {"cell": {"a": 5.342, "b": 9.266, "c": 5.353, "beta": 108.85}, "sites": [["Ti", "4e", 0, 0.0681, 0.25], ["Ti", "4e", 0, 0.7514, 0.25], ["Nb", "4e", 0, 0.4311, 0.25], ["C", "8f", 0.2462, 0.0863, 0.0016]], "relaxed_in": "r²SCAN", "starting_structure": "a calculated one from the Alexandria database"}, "values": {"filled_shells": {"Ti 3d": {"electrons_per_atom": 2.8, "centre_eV": -2.39, "lower_mark_eV": -6.8, "upper_mark_eV": -0.4}, "Nb 4d": {"electrons_per_atom": 4.0, "centre_eV": null, "lower_mark_eV": null, "upper_mark_eV": -0.7}, "C 2p": {"electrons_per_atom": 3.3, "centre_eV": -3.72, "lower_mark_eV": -5.3, "upper_mark_eV": -2.3}}, "states_at_the_fermi_level_per_eV_per_atom": 0.45, "mean_states_per_eV_per_atom_in_ranges_from_the_fermi_level": {"−1.5 to 0 eV": 0.54, "−0.3 to 0 eV": 0.47, "0 to 0.3 eV": 0.45, "0 to 1.5 eV": 0.5}, "shares_at_the_fermi_level_percent": {"Ti 3d": 59, "Nb 4d": 28, "C 2p": 9, "the rest": 4}, "states_at_the_fermi_level_per_eV_per_atom_of_its_element": {"Ti 3d": 0.66, "Nb 4d": 0.62, "C 2p": 0.1}}, "ground_state": {"method": "r²SCAN", "program": "our DFT code", "energy_above_hull_meV_per_atom": 62, "magnetic_order": "none"}, "notes_on_the_results": {"notes": ["Part of Nb 4d lies far down, among the s bands, which pull its lower mark down to −8.3 eV, and can pull its centre too, which comes out at −3.19 eV, so neither is given as a value.", "Within 1.5 eV of the Fermi level the density of states, per eV and atom and averaged over about 0.1 eV, is highest (0.76) at −1.25 eV. Within 1.5 eV of the Fermi level it is lowest (0.41) at +0.80 eV."]}, "run_times": {"this_property": ["Our DFT code, r²SCAN single point with density of states (10 atoms, 448 k-points, 2,925-point k-mesh for the density of states): 39 s on 16 vCPUs (AMD EPYC)."]}}